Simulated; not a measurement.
{"formula": "C4H12AlLi", "space_group": "P2_1/c", "property": "band gap under pressure", "method": {"name": "r²SCAN+rVV10, from cells of slightly less and more volume with the shape and atoms relaxed, at 0 K", "program": "dft", "known_error": "In our tests of r²SCAN on nine mostly stiff crystals without moments, the gap's dE/d ln V was on average 1.0 eV from the measured one and its dE/dP 7 meV per GPa, though a soft crystal's error per GPa can be many times that."}, "notes": ["The remaining notes are on the crystal's structure and ground state.", "The gap in r²SCAN+rVV10 is typically 20 to 30% too narrow, by our tests."], "caution": "Some of these results are doubtful; see the notes after them.", "structure": {"cell": {"a": 6.199, "b": 11.378, "c": 10.473, "beta": 117.81}, "sites": [["Li", "4e", 0.1671, 0.0651, 0.2731], ["Al", "4e", 0.2046, 0.6929, 0.254], ["C", "4e", 0.0949, 0.1558, 0.4363], ["C", "4e", 0.1968, 0.6337, 0.7849], ["C", "4e", 0.201, 0.6027, 0.4203], ["C", "4e", 0.5048, 0.6429, 0.241], ["H", "4e", 0.0306, 0.6096, 0.791], ["H", "4e", 0.0482, 0.6082, 0.4458], ["H", "4e", 0.0421, 0.1931, 0.5142], ["H", "4e", 0.1424, 0.0642, 0.4724], ["H", "4e", 0.1976, 0.5926, 0.6903], ["H", "4e", 0.2498, 0.5096, 0.4248], ["H", "4e", 0.2648, 0.2015, 0.4584], ["H", "4e", 0.3578, 0.6052, 0.8831], ["H", "4e", 0.3528, 0.6434, 0.5144], ["H", "4e", 0.388, 0.0859, 0.1663], ["H", "4e", 0.4479, 0.5934, 0.1404], ["H", "4e", 0.6148, 0.7189, 0.2428]], "relaxed_in": "r²SCAN+rVV10", "starting_structure": "a measured one from the Crystallography Open Database"}, "values": {"gap_slope_with_pressure_meV_per_GPa": null, "gap_slope_with_log_volume_eV": null, "least_direct_gap_slope_with_log_volume_eV": null, "hydrostatic_bulk_modulus_GPa": null}, "ground_state": {"method": "r²SCAN+rVV10", "program": "dft", "energy_above_hull_meV_per_atom": 45, "band_gap_eV": 4.9, "magnetic_order": "none"}, "notes_on_the_results": {"notes": ["Under pressure the structure rearranges, with atoms moving by up to 0.15 Å, so the numbers that follow may be far off, and don't count as results. With 2% less and more volume (steps of 0.02 in ln V), and the shape and atoms relaxed, the pressure changes by +0.16 and −0.14 GPa, which is a bulk modulus of 7.7 GPa. Each 1% of volume changes a by 0.03%, b by 0.23% and c by 0.66%, and the angles too. The r²SCAN+rVV10 gap changes by +25 meV when squeezed and by −26 meV when stretched, so dE/d ln V is −1.30 eV and dE/dP is 168.1 meV per GPa. The gap stays direct, so the least direct gap has nearly the same slope.", "Its elastic constants didn't settle whether the structure is mechanically stable, and these results are for it with its symmetry kept.", "The remaining notes are on the crystal's structure and ground state.", "Its volume ends 7% smaller than in the measured structure from which it began. The calculation leaves out thermal and zero-point expansion."]}, "run_times": {"this_property": ["r²SCAN+rVV10 relaxation in a fixed cell, 9 runs (72 atoms, 60 k-points): from 39 s (4 steps) to 92 s (6 steps) on 16 vCPUs (Intel Xeon), summing to 10 min.", "r²SCAN+rVV10 single point with band energies, 3 runs (72 atoms, 20 k-points): from 29 s to 33 s (both of those: bands at 33 k-points) on 16 vCPUs (Intel Xeon), summing to 93 s.", "Together these used 3.1 vCPU-hours."]}}